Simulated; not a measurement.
{"fragment": "TiCl4", "formula": "TiCl4", "covered_by": "H*, 12 in the cell, or 8.8 a nm²", "face": "γ-TiAl(110)", "about": "Part of a network of reactions for the thermal atomic layer deposition of TiAl on itself. The slab was cut from the crystal at rev-vdW-DF2's lattice (a = 2.808, c = 4.064 Å), and is 8.4 Å thick, with its lowest 57% of atoms held and Al outermost. Its indices are those of the usual four-atom cell, whose a is √2 times that one. In rev-vdW-DF2 it had the lowest surface energy, by only 1 to 3%, of 8 endings of 5 low-index faces that aren't polar, each in its smallest cell, at chemical potentials midway between those of the film's equilibria with its two neighbouring solids. In rev-vdW-DF2's tests of this slab with Cl, CO and an adatom, a finer k-mesh than the energies' moved an energy of adsorption by up to 0.02 eV (1.3%), a wider cell (where the site was the same) by 0.02 eV (1.4%), and more held layers by 0.09 eV (6.0%), where the percentages are of those energies' mean size. The film is taken to be this form of the crystal, though it may grow in another, or be amorphous. The clean slab has no moment in rev-vdW-DF2, but r²SCAN+rVV10 has a magnetic state that is 5 meV an atom lower, which isn't used.", "method": "Plane-wave PAW DFT in our DFT code. rev-vdW-DF2 made the structures and vibrations, from starts that learned potentials proposed, and r²SCAN+rVV10, optB88-vdW and RPBE are single points on those structures. optB88-vdW is close kin to rev-vdW-DF2, so their agreement shows little. RPBE has no dispersion, so it binds large fragments too weakly, to the slab and to each other. A star marks what is adsorbed. Energies are electronic, with no zero-point energy unless they say so. PET-MAD ran with D3 dispersion. The slab is Al48Ti36, with its lowest 48 atoms held, in a cell of 1.37 nm² by 25 Å, with a dipole correction. Its k-mesh is 2×2 shifted for structures and 3×3 for energies, which are extrapolated from a Gaussian smearing of 0.2 eV. Each energy had a search for lower electronic states. rev-vdW-DF2's also tested for a magnet, and the other methods have spin only where it found one. In a bond or a structure the slab's atoms are marked (s) and the layer's (l), and z is from the slab's highest atom under the layer alone. Atoms count as bonded within 1.22 times the sum of their covalent radii plus 0.1 Å, and hollows of different stacking aren't told apart. Wavenumbers are with the slab held still, so by the reduced mass the stretch of a bond to one of its atoms is too low, by up to about half where that atom is much the lighter. The layer is held still too, so the stretch of a heavy atom's bond to one of its light atoms can be several times too low. The layer's copies are spectators, and whatever the equation names is added to them. Every structure has that same count, which stay whole on the slab but are arranged anew, and its energy is taken against the layer alone, as its own search arranged it, which needn't be the lowest way. What is added can squeeze the spectators into the rest of a small cell, which can cost more than on a wide face at this coverage. Only a metal atom that is added, bare or in a complex, may bond to spectators, and not if one of its ligands is their like. Any other bond to one counts as another species, and so as another step. Whether such a layer would form, or last at a process's temperature, isn't tested here.", "the_layer_alone_in_rev-vdW-DF2": {"copies_by_their_bonds": {"H to 1 Al and 2 Ti": 12}}, "known_errors": ["Against 9 binding energies of H, O and small molecules on Ru, Rh and Ir, derived from measurements, the mean absolute error was 0.33 eV (29% of the mean size) in rev-vdW-DF2, 0.49 (43%) in r²SCAN+rVV10, 0.33 (29%) in optB88-vdW and 0.29 (25%) in RPBE. In rev-vdW-DF2, all of them were too strong. RPBE's error is mostly that of NH₃ and two alkanes, which it binds too weakly or not at all. In rev-vdW-DF2, 7 differences between them of over 0.2 eV (0.61 on average) were 25% off, and 100% had the right sign. So rev-vdW-DF2 missed our pass mark (0.2 eV and 25%, with differences under 50% off and 85% right in sign). Trends between faces are barely tested. No measured case had a halogen, a precursor or a large ligand, or was on Mo or a compound.", "In all 26 whole reactions that were checked against tabulated enthalpies (of metal halides, carbonyls and RuO₄), all four methods put the way from the gaseous precursor to the film too far uphill, by a mean 1.6 to 1.9 eV a molecule (47% to 57% of the mean size). Their spread doesn't show this error, and how it's shared among the steps is unknown.", "That check is of clean faces. Among spectators only two values were checked, water's binding among O on Ru and CO's barrier to burning among O on Rh (with 0.44 of a layer, against the measured 0.5), and the mean absolute error was 0.18 eV (20% of the mean size) in rev-vdW-DF2, 0.33 (37%) in r²SCAN+rVV10, 0.18 (21%) in optB88-vdW and 0.27 (30%) in RPBE. These are too few for a pass.", "A lower arrangement may exist. A fragment that is no step's reactant has seldom had such a start.", "Of 161 random states and tops on covered faces, a search twice as long from another seed found one lower by over 0.1 eV for 29 (18%), by 1.12 eV at most, and only a higher one for 25. It found one for 1 of the 2 that had none.", "In 14 random cases with no spin in the narrower cells, VASP's r²SCAN+rVV10 gave the saddles' heights over their two ends within 0.008 eV of this program's on average (1.0% of their mean size), and 0.04 eV at worst."], "search": "The learned potential PET-MAD relaxed 56 starts, and then 32 changes to the lowest. The starts brought the free molecule down onto the layer or into a hole in it, or took its poses from the clean face, so a lower form may lie behind a barrier. Another learned potential relaxed the lowest again. DFT relaxed 4 of the proposed structures.", "reaction": "TiCl4(g) → TiCl4*", "its_energy_eV": {"covered": {"rev-vdW-DF2": -2.41, "r²SCAN+rVV10": -2.58, "optB88-vdW": -2.56, "RPBE": -1.42, "range": "1.16 eV, 52% of their mean size (0.17 eV without RPBE)", "signs": "agree"}, "clean": {"rev-vdW-DF2": -2.45, "r²SCAN+rVV10": -2.63, "optB88-vdW": -2.5, "RPBE": -1.27}}, "rise_from_the_clean_face_eV": {"rev-vdW-DF2": 0.03, "r²SCAN+rVV10": 0.05, "optB88-vdW": -0.07, "RPBE": -0.15, "range": "0.20 eV, of values near zero (0.12 eV without RPBE)", "signs": "differ"}, "entrance": "PET-MAD pressed the molecule through the layer onto the slab and lifted it off in several ways, and DFT relaxed only the highest point of the lowest one or two, with the height of its centre held and springs that keep its bonds from stretching far, which can raise it. A point whose layer then moved by over 0.8 Å is passed over, so the easiest way in may be lower. It lay 2.8 Å from the slab, and at -0.54 eV against the free molecule in rev-vdW-DF2. So no clear barrier over the gas was seen, but the potential may hide one further in.", "in_rev-vdW-DF2": {"bonded": "Ti to 4 Al and 1 Ti; Cl to 1 Al (×4)", "bonded_on_the_clean_face": "Ti to 4 Al and 1 Ti; Cl to 1 Al (×4)", "bonds_to_the_slab_Å": {"Ti1–Ti(s)": [2.82], "Ti1–Al(s)": [2.88, 2.89, 3.0, 3.02], "Cl2–Al(s)": [2.35], "Cl3–Al(s)": [2.36], "Cl4–Al(s)": [2.31], "Cl5–Al(s)": [2.32]}, "own_bonds_Å": {"Ti1–Cl2": 2.43, "Ti1–Cl3": 2.43, "Ti1–Cl4": 2.48, "Ti1–Cl5": 2.48}, "bader_charge_e": -1.75, "bader_charges_e": {"Ti1": 1.3, "Cl2": -0.76, "Cl3": -0.76, "Cl4": -0.77, "Cl5": -0.77}, "work_function_eV": {"the_layer_alone": 3.82, "with_it": 4.58}, "moment_of_the_cell_μB": 0.54, "to_the_nearest_spectators_Å": ["Ti1–H(l) 2.31", "Cl3–H(l) 3.19", "Cl5–H(l) 3.21"], "structure_Å": "Ti1 0.00 0.00 1.75; Cl2 1.72 1.56 2.48; Cl3 -1.70 1.57 2.47; Cl4 1.67 -1.70 2.44; Cl5 -1.69 -1.68 2.43; Ti(s) 0.01 -0.11 -1.06; Al(s) 2.00 -1.59 0.15; Al(s) -2.00 -1.55 0.14; Al(s) 1.95 1.39 0.15; Al(s) -1.93 1.41 0.13; H(l) 0.01 -1.59 0.08; H(l) -3.79 1.28 0.07; H(l) -3.86 -1.49 0.07"}, "notes_on_the_results": {"doubts": ["TiCl4* has a moment, but r²SCAN+rVV10 would make the whole slab a magnet. So that method ran without spin, and its energy includes rev-vdW-DF2's change with spin, of -0.02 eV."]}, "run_times": ["a search for a fragment's layers with the learned potential PET-MAD (116 atoms): 2,488 s on 16 vCPUs (AMD EPYC).", "anneals by molecular dynamics, and relaxations with a learned potential, and not DFT (96 atoms): 141 s on one shared H100.", "relaxations with a learned potential, and not DFT, 2 runs (96 to 101 atoms): 1 to 2 s each on one shared H100.", "rev-vdW-DF2 relaxation of a slab in our DFT code, 9 runs (96 to 101 atoms): 52 to 666 s each on 16 vCPUs (AMD EPYC, Intel Xeon).", "rev-vdW-DF2 single point on a slab in our DFT code, with a search for lower electronic states, 7 runs (96 to 101 atoms): 23 to 331 s each on 16 vCPUs (AMD EPYC, Intel Xeon).", "a search for a fragment's poses with the learned potential PET-MAD (89 atoms): 2,151 s on 16 vCPUs (Intel Xeon).", "a search for a fragment's poses among spectators with the learned potential PET-MAD (101 atoms): 498 s on 16 vCPUs (AMD EPYC).", "r²SCAN+rVV10 single point on a slab in our DFT code, with a search for lower electronic states, 4 runs (96 to 101 atoms): 142 to 270 s each on 16 vCPUs (AMD EPYC, Intel Xeon).", "optB88-vdW single point on a slab in our DFT code, with a search for lower electronic states, 2 runs (96 atoms): 59 to 64 s each on 16 vCPUs (AMD EPYC, Intel Xeon).", "RPBE single point on a slab in our DFT code, with a search for lower electronic states, 2 runs (96 atoms): 41 to 61 s each on 16 vCPUs (AMD EPYC, Intel Xeon).", "rev-vdW-DF2 single point on a slab in our DFT code, with a search for lower electronic states, 2 runs (101 atoms): 107 to 161 s each on 32 vCPUs (AMD EPYC).", "rev-vdW-DF2 force constants of an adsorbate by finite differences in our DFT code (101 atoms): 476 s on 16 vCPUs (AMD EPYC).", "optB88-vdW single point on a slab in our DFT code, with a search for lower electronic states, 2 runs (101 atoms): 198 to 315 s each on 32 vCPUs (AMD EPYC, Intel Xeon).", "RPBE single point on a slab in our DFT code, with a search for lower electronic states, 2 runs (101 atoms): 109 to 301 s each on 32 vCPUs (AMD EPYC, Intel Xeon).", "rev-vdW-DF2 relaxation with a molecule's height held in our DFT code, with the learned potential PET-MAD choosing the steps, 2 runs (101 atoms): 213 to 361 s each on 16 vCPUs (AMD EPYC, Intel Xeon)."]}